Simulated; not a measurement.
{"formula": "Sr2GaNbO6", "space_group": "Fm-3m", "property": "Bader charges", "method": {"name": "r²SCAN, with Bader's analysis of the density", "program": "our DFT code", "known_error": "In our tests on over 100 crystals, our DFT code's and VASP's mean charges of an element differed by 0.01 e in the median, and by about 0.3 e at most, in perchlorates, where our DFT code's match a calculation with all the electrons."}, "notes": ["A Bader charge is not an oxidation state: in a salt it's usually smaller, and in an alloy it also counts how the atoms share the space.", "Our own script averages the atoms' charges, and gives any maximum of the density on a bond between two like atoms of a non-metal or metalloid to those atoms.", "The remaining notes are on the crystal's structure and ground state.", "In a wide-gap oxide of Ti, V, Nb, Ta, Mo or W, the gap in r²SCAN is typically 0 to 15% below the measured edge of absorption, by our tests."], "structure": {"cell": {"a": 7.893}, "sites": [["Sr", "8c", 0.25, 0.25, 0.25], ["Ga", "4a", 0, 0, 0], ["Nb", "4b", 0.5, 0.5, 0.5], ["O", "24e", 0.2497, 0, 0]], "relaxed_in": "r²SCAN", "starting_structure": "a calculated one from the Materials Project"}, "values": {"mean_charges_e": {"Sr": 1.64, "Ga": 2.04, "Nb": 2.84, "O": -1.36}, "mean_basin_volumes_Å3": {"Sr": 15.8, "Ga": 6.7, "Nb": 8.6, "O": 12.7}}, "ground_state": {"method": "r²SCAN", "program": "our DFT code", "energy_above_hull_meV_per_atom": 0, "magnetic_order": "none"}, "run_times": {"this_property": ["Our DFT code, r²SCAN single point with Bader charges (10 atoms, 7×7×7 k-mesh): 9 s on 4 vCPUs (AMD EPYC)."]}}